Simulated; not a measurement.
{"formula": "AcHI2", "space_group": "R3m", "property": "refractive index and optical absorption", "method": {"name": "r²SCAN+rVV10 by independent particles, moved to HSE06's gap, without excitons, local fields, phonons or spin–orbit coupling", "program": "dft", "known_error": "In our tests on 54 crystals with direct gaps over 1.2 eV, it missed the refractive index measured below the gap by 3% on average, while Abbe numbers were about a quarter too high, and absorption near the edge was often only half the measured."}, "notes": ["Local fields would lower the index and the absorption most for light polarised perpendicular to its layers. In our tests on four layered semiconductors, that index less the one within the layers was 0.2 to 0.6 too high, so a large birefringence may be half the real one, and a small one many times too small or of the wrong sign. If p, d or f levels of I form a band edge, spin–orbit coupling mixes them, which can brighten a weak or forbidden transition, though not one that parity forbids.", "The onsets rest on HSE06's gap, which is too narrow in such halides, and leave out excitons, which lower a real edge and so take back part of that error. In our tests on five, that gap lay from 1.5 eV under the measured edge of absorption to 0.3 above it.", "Coordinates of k are in the reciprocal axes of the conventional cell.", "The remaining notes are on the crystal's structure and ground state.", "The gap of a halide in r²SCAN+rVV10 is typically 25 to 35% too narrow, by our tests.", "With spin–orbit coupling a gap in r²SCAN+rVV10 is usually too narrow, so it needn't be nearer the real one than the gap without."], "caution": "Some of these results are doubtful; see the notes after them.", "structure": {"cell": {"a": 4.374, "c": 23.629}, "sites": [["Ac", "3a", 0, 0, 0], ["H", "3a", 0, 0, 0.3333], ["I", "3a", 0, 0, 0.5719], ["I", "3a", 0, 0, 0.7614]], "relaxed_in": "r²SCAN+rVV10", "starting_structure": "a calculated one from the Alexandria database"}, "values": {"refractive_index_at_long_wavelengths": 2.14, "electronic_permittivity": 4.6, "refractive_index_at_589_nm": 2.22, "refractive_index_at_589_nm_by_polarisation": {"across c": 2.23, "along c": 2.22}, "birefringence_at_long_wavelengths": 0.006, "birefringence_at_589_nm": 0.009, "abbe_number": 21, "onset_of_direct_absorption_at_1_per_μm_eV": 4.61, "onset_above_band_gap_eV": 0.23, "onset_of_direct_absorption_at_10_per_μm_eV": 4.86, "direct_absorption_at_589_nm_per_μm": 0, "efficiency_of_an_ideal_solar_cell_0.5_μm_thick_by_direct_absorption_percent": 0.0}, "ground_state": {"method": "r²SCAN+rVV10", "program": "dft", "energy_above_hull_meV_per_atom": 0, "magnetic_order": "none"}, "notes_on_the_results": {"notes": ["Every transition is moved up by 0.44 eV, which makes the least direct gap 4.38 eV, as in HSE06. That is also its band gap, to within 0.02 eV.", "The transition across r²SCAN+rVV10's least direct gap, at the zone-boundary point k = (0, 0, 1.5), is forbidden or nearly so: its Kane energy 2|p|²/m is under 0.01 eV. The first transition at that point whose mean Kane energy is 1 eV or more lies 0.50 eV higher.", "The polarisations' onsets lie close together: their spread, from where one reaches 1 per μm to where all do, is 0.02 eV.", "Up to 11 eV, the mean ε₂, smoothed by 0.1 eV, has a peak of 9.5 at 6.4 eV.", "Spin–orbit coupling, which is left out, narrows the least direct gap by 0.16 eV, and may move the onsets by as much."]}, "run_times": {"this_property": ["HSE06 single point with band energies (4 atoms, 49 k-points, bands at 6 k-points): 23 s on 16 vCPUs (Intel Xeon).", "r²SCAN+rVV10 single point with independent-particle optics, 2 runs (4 atoms, 196 k-points): 18 s (1 k-point for the optics, 24 empty bands) and 3.6 min (36 empty bands, k·p interpolation between the k-points) on 4 vCPUs (Intel Xeon).", "Together these used 22 vCPU-minutes."]}}